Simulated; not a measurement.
{"formula": "Na3Fe2Cl8", "space_group": "C2/m", "property": "Bader charges", "method": {"name": "r²SCAN+U+rVV10 (U = 2.5 eV on Fe), with Bader's analysis of the density", "program": "our DFT code", "known_error": "In our tests on over 100 crystals, our DFT code's and VASP's mean charges of an element differed by 0.01 e in the median, and by about 0.3 e at most, in perchlorates, where our DFT code's match a calculation with all the electrons."}, "notes": ["A Bader charge is not an oxidation state: in a salt it's usually smaller, and in an alloy it also counts how the atoms share the space.", "Our own script averages the atoms' charges, and gives any maximum of the density on a bond between two like atoms of a non-metal or metalloid to those atoms.", "Electrons between the atoms, as in an electride, count as an atom's unless the density has a maximum there.", "The remaining notes are on the crystal's structure and ground state.", "r²SCAN+U+rVV10 can choose the wrong magnetic order, or give one to a crystal that really has none."], "caution": "The crystal's structure or ground state is in some doubt; see the notes after the results.", "structure": {"cell": {"a": 12.895, "b": 7.86, "c": 6.77, "beta": 111.23}, "sites": [["Na", "2a", 0, 0, 0], ["Na", "4h", 0, 0.2671, 0.5], ["Fe", "4i", 0.3151, 0, 0.8701], ["Cl", "4i", 0.1234, 0, 0.7397], ["Cl", "4i", 0.3632, 0, 0.2256], ["Cl", "8j", 0.1272, 0.2635, 0.2482]], "relaxed_in": "r²SCAN+U+rVV10 (U = 2.5 eV on Fe)", "starting_structure": "a calculated one from the Alexandria database"}, "values": {"mean_charges_e": {"Na": 0.88, "Fe": 1.51, "Cl": -0.71}, "mean_basin_volumes_Å3": {"Na": 9.1, "Fe": 12.3, "Cl": 33.4}}, "ground_state": {"method": "r²SCAN+U+rVV10", "program": "our DFT code", "energy_above_hull_meV_per_atom": 54, "magnetic_order": "ferromagnetic", "kind_of_order_is_decided_in_this_method": false}, "notes_on_the_results": {"notes": ["The remaining notes are on the crystal's structure and ground state.", "The magnetic order is undecided, since the lowest states are too close to rank with confidence.", "The crystal comes out as a metal with its U, which suits insulators: a U favours moments, and an order of charges or orbitals that would open a gap can be missed."]}, "run_times": {"this_property": ["Our DFT code, r²SCAN+U+rVV10 single point with Bader charges (13 atoms, 384 k-points, spin-polarised): 1.8 min on 16 vCPUs (Intel Xeon)."]}}